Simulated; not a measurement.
{"property": "core-level binding energies and their shifts (XPS)", "surface": "bare NiSi(010), in the setting Pnma, whose b is the shortest axis", "species": "ZrCp(NMe2)3 ((cyclopentadienyl)tris(dimethylamido)zirconium), adsorbed whole. 2 of its N are each bonded to 1 Si of the surface; its Zr is bonded to 1 Ni and 1 Si of the surface.", "structure_from": "r²SCAN+rVV10 in our DFT code relaxed it, after a search with a learned potential. It's the lowest structure found in which the adsorbate stays whole, and its reactions, which may lead lower, weren't searched for. In that functional it lies at -3.02 eV from the clean slab and the free adsorbate.", "series": ["Core levels after adsorption of compounds of Zr on bare NiSi(010), in the setting Pnma, whose b is the shortest axis, changing the ligands", "Core levels after adsorption of ZrCp(NMe2)3 on bare silicides and aluminides, changing the compound"], "slab": "The slab was cut from the bulk crystal, with 5 atomic layers. The lowest 2 are held at the bulk's places. Its pattern was then repeated in a wider cell. Here its cell has 80 Ni, 80 Si, Zr, 11 C, 23 H and 3 N in all, on 2.26 nm², which makes 0.44 of the added species per nm². This five-layer slab takes a (1×2) distortion of up to 0.5 Å, which is calculated and not a measured one, and an adsorbate can change it. The clean face is metastable, as a rearranged form of a slab of 80 atoms lies about 0.1 eV lower in r²SCAN+rVV10.", "definition": "A binding energy is the energy that takes one electron out of that atom's core shell, with the other electrons relaxed and the nuclei held, as in the main line of an X-ray photoelectron spectrum (XPS). It counts from the Fermi level. For a shift from a gas, the clean face's work function is added. A shift is this line less the other, so that a positive one is a higher binding energy. Its initial-state part is the change in the depth of the shell's Kohn–Sham level without a hole, and its final-state part is the rest, which is negative where the hole is better screened. Satellites, multiplets and vibrations are left out.", "method": "Plane-wave PAW DFT in VASP 6.6.1, in r²SCAN, RPBE and PBEsol, all on that one structure, with a cutoff of 450 eV, real-space projectors, Gaussian smearing of 0.15 eV, a shifted 2×2 mesh, and the Coulomb kernel cut off across the vacuum. The PAW files are Ni, Si_GW, Zr_sv, C, H and N_GW. Each energy is the difference of two self-consistent total energies, with and without the hole (ΔSCF). The hole is spherical and has no spin, and the rest of the core is frozen. The runs have no spin. The electron goes to the Fermi level. Our own classical correction, for a charge and its mirror image with the calculated dipole, takes out the repulsion of the hole's periodic images. Charges are Bader's, from critic2, and count the hole's own. They're only a rough guide to a shift, since a hole makes its atom's basin swell, and the border between two atoms of one element moves easily. So a species' gain of Bader electrons overstates what the hole draws from the slab, most of all where its atom is bonded to the surface. A bond here is a distance within about 0.4 Å of the sum of two covalent radii.", "scale": "The calculation gives only differences, so each functional is made to match one measured line of each element, which no shift depends on: Zr 3d5/2 at 178.8 eV from the Fermi level in zirconium (as given by the X-Ray Data Booklet); N 1s at 405.52 eV in NH3 gas (as given by Jana and Herbert, 2023); C 1s at 290.84 eV in CH4 gas (as given by Wang and Chong, 2025); Ni 2p3/2 at 852.8 eV from the Fermi level in NiAl (as given by Hsu et al., 1988); Si 2p3/2 at 107.1 eV in SiH4 gas (our estimate from the 107.3 eV that Ozaki et al., 2016 give for Si 2p, which we take for the doublet's centre).", "known_errors": "Our lab check was on faces of metals, clean and with atoms or small molecules. r²SCAN missed 19 measured shifts of the substrate's own top atoms by 0.07 eV on average, or 20% of their mean size (RPBE by 0.06 eV and PBEsol by 0.06 eV), and by 0.1 at most, and had the right sign in 15 of the 15 of 0.2 eV or more. It missed 34 binding energies by 0.20 eV on average, or 0.05% (RPBE by 0.26 eV and PBEsol by 0.27 eV), and by 0.7 at most. In a change of those from one species or surface to another it missed by 0.29 eV, or 23% of the changes' mean size. That met our own marks. It had no case like this one, with such a species on this sort of substrate, so these values' errors may be larger. A transition metal's own line in a compound is less sure: r²SCAN missed 6 measured shifts of Ti, Cr, Fe and Co between gases by 0.45 eV on average, or 18% (HSE06 by 0.30 eV). The scale of Zr and Ni is set in a metallic crystal, and carries over to other materials less well. On such scales r²SCAN's binding energies of gases were off from measurements by -0.1 to +0.1 eV for Sn, -1.2 to -0.3 eV for Ti, -1.1 to -0.3 eV for Cr, +0.3 to +0.4 eV for Fe and +0.2 to +0.9 eV for Co (at most 0.3%), and no other element was tested. A distance between such a line and another element's has that error too, and shifts between like compounds should be surer. On the molecules by which we chose the PAW files, r²SCAN's shifts differed on average from those of all-electron PySCF, whose whole core relaxes, by 0.05 eV for Zr (2%; 4 molecules; 0.05 eV in the final-state part alone), 0.04 eV for N (1%; 8 molecules; 0.02 eV in the final-state part alone), 0.05 eV for C (1%; 10 molecules; 0.03 eV in the final-state part alone), 0.08 eV for Ni (8%; 3 molecules; 0.23 eV in the final-state part alone) and 0.18 eV for Si (7%; 6 molecules; 0.11 eV in the final-state part alone). In tests on Al, Cu or Ru, a line moved by 0.02 eV on average and 0.07 at most with the holes twice as far apart, at the same coverage (6 holes, in PBEsol); by 0.01 eV on average and 0.02 at most with a finer k-mesh (6 holes, in PBEsol); by 0.04 eV on average and 0.14 at most with a cutoff of 600 eV and exact projectors (6 holes, in r²SCAN). At the top of a tall species the holes' distance moved one by 0.11 eV. No thicker slab of a metal was tested. No shift of a surface species from a free molecule was checked against measurements, and such a one also has the error of the face's vacuum level. The lines are for this coverage, and include the field of the species in the other cells. In three PBEsol tests outside metals, a quarter of the coverage moved a line by 0.14 to 0.37 eV, or 14 to 27% of the species' change to the vacuum level. A line also depends on its structure: bonds 0.02 Å shorter moved one molecule's Hf 4f by 0.22 eV.", "doubts_on_the_structure": ["It counts as whole, but has 2 Zr–N bonds stretched by over 18%, and so has gone part of the way to a reaction."], "substrate": {"about": "Its own lines are of a hole in a supercell of 96 atoms of the bulk crystal, at the slab's calculated lattice. The scales' crystals have lattices of their own, so even a pure metal's line can differ a little from the one that sets its scale.", "binding_energy_eV": {"Ni 2p3/2": {"r²SCAN": 853.74, "RPBE": 853.68, "PBEsol": 853.66}, "Si 2p3/2": {"r²SCAN": 99.57, "RPBE": 99.68, "PBEsol": 99.77}}, "clean_face's_work_function_eV": {"r²SCAN": 4.72, "RPBE": 4.54, "PBEsol": 4.73}, "work_function_with_the_species_in_r²SCAN_eV": 3.69}, "lines": [{"line": "Zr 3d5/2", "atom": "Zr1", "which_is": "Zr in ZrCp(NMe2)3, bonded to 3 N and 5 C, and to Si and Ni of the surface", "atoms_like_it_with_itself": 1, "bond_lengths_ang": {"N": [2.08, 2.53, 2.62], "C": [2.52, 2.54, 2.57, 2.62, 2.62], "surface Si": [3.05], "surface Ni": [3.22]}, "height_over_the_clean_face's_outermost_heavy_atom_ang": 2.5, "binding_energy_eV": {"r²SCAN": 180.88, "RPBE": 180.72, "PBEsol": 180.64}, "shifts": [{"from": "free ZrCp(NMe2)3's Zr bonded to 3 N and 5 C", "eV": {"r²SCAN": 0.14, "RPBE": 0.0, "PBEsol": 0.18}, "initial-state_part_in_r²SCAN_eV": 2.71, "final-state_part_in_r²SCAN_eV": -2.57}], "in_r²SCAN": {"bader_charge_without_and_with_the_hole_e": [2.09, 1.73], "species'_gain_of_bader_electrons_with_the_hole": 1.05, "correction_for_the_hole's_images_already_included_eV": 0.0}}, {"line": "N 1s", "atom": "N2", "which_is": "N in ZrCp(NMe2)3, bonded to 2 C and Zr, and to Si of the surface", "atoms_like_it_with_itself": 2, "bond_lengths_ang": {"C": [1.47, 1.48], "Zr": [2.62], "surface Si": [1.84]}, "height_over_the_clean_face's_outermost_heavy_atom_ang": 1.9, "binding_energy_eV": {"r²SCAN": 398.94, "RPBE": 398.92, "PBEsol": 399.08}, "shifts": [{"from": "free ZrCp(NMe2)3's N bonded to 2 C and Zr (the mean of 3 such atoms, at 402.79 eV in r²SCAN, which lie from 402.59 to 402.92)", "eV": {"r²SCAN": 0.86, "RPBE": 0.72, "PBEsol": 0.82}, "initial-state_part_in_r²SCAN_eV": 2.85, "final-state_part_in_r²SCAN_eV": -1.99}], "in_r²SCAN": {"bader_charge_without_and_with_the_hole_e": [-1.48, -1.33], "species'_gain_of_bader_electrons_with_the_hole": 0.48, "range_of_the_like_atoms'_initial-state_shifts_from_this_one_eV": [0.0, 0.16], "correction_for_the_hole's_images_already_included_eV": -0.01}}, {"line": "C 1s", "atom": "C3", "which_is": "C in ZrCp(NMe2)3, bonded to 3 H and N", "atoms_like_it_with_itself": 6, "bond_lengths_ang": {"H": [1.09, 1.1, 1.1], "N": [1.46]}, "height_over_the_clean_face's_outermost_heavy_atom_ang": 5.1, "doubt": "The hole draws much of an electron from the slab, although it lies over 4 Å above the surface. That state may be weak in a spectrum, whose main line would then lie higher.", "binding_energy_eV": {"r²SCAN": 286.09, "RPBE": 286.09, "PBEsol": 286.06}, "shifts": [{"from": "free ZrCp(NMe2)3's C bonded to 3 H and N", "eV": {"r²SCAN": 0.0, "RPBE": -0.11, "PBEsol": -0.01}, "initial-state_part_in_r²SCAN_eV": 1.48, "final-state_part_in_r²SCAN_eV": -1.48}], "in_r²SCAN": {"bader_charge_without_and_with_the_hole_e": [0.37, -0.77], "species'_gain_of_bader_electrons_with_the_hole": 0.55, "range_of_the_like_atoms'_initial-state_shifts_from_this_one_eV": [-0.3, 0.26], "correction_for_the_hole's_images_already_included_eV": -0.1}}, {"line": "N 1s", "atom": "N4", "which_is": "N in ZrCp(NMe2)3, bonded to 2 C and Zr", "atoms_like_it_with_itself": 1, "bond_lengths_ang": {"C": [1.46, 1.46], "Zr": [2.08]}, "height_over_the_clean_face's_outermost_heavy_atom_ang": 3.8, "binding_energy_eV": {"r²SCAN": 398.02, "RPBE": 398.04, "PBEsol": 398.2}, "shifts": [{"from": "free ZrCp(NMe2)3's N bonded to 2 C and Zr (the mean of 3 such atoms, at 402.79 eV in r²SCAN, which lie from 402.59 to 402.92)", "eV": {"r²SCAN": -0.05, "RPBE": -0.16, "PBEsol": -0.06}, "initial-state_part_in_r²SCAN_eV": 1.94, "final-state_part_in_r²SCAN_eV": -1.99}], "in_r²SCAN": {"bader_charge_without_and_with_the_hole_e": [-1.24, -1.19], "species'_gain_of_bader_electrons_with_the_hole": 0.65, "correction_for_the_hole's_images_already_included_eV": -0.03}}, {"line": "C 1s", "atom": "C5", "which_is": "C in ZrCp(NMe2)3, bonded to H, 2 C and Zr", "atoms_like_it_with_itself": 5, "bond_lengths_ang": {"H": [1.08], "C": [1.41, 1.42], "Zr": [2.54]}, "height_over_the_clean_face's_outermost_heavy_atom_ang": 4.2, "doubt": "The hole draws much of an electron from the slab, although it lies over 4 Å above the surface. That state may be weak in a spectrum, whose main line would then lie higher.", "binding_energy_eV": {"r²SCAN": 284.85, "RPBE": 284.82, "PBEsol": 284.9}, "shifts": [{"from": "free ZrCp(NMe2)3's C bonded to H, 2 C and Zr", "eV": {"r²SCAN": -0.26, "RPBE": -0.37, "PBEsol": -0.26}, "initial-state_part_in_r²SCAN_eV": 1.47, "final-state_part_in_r²SCAN_eV": -1.73}], "in_r²SCAN": {"bader_charge_without_and_with_the_hole_e": [-0.1, -1.3], "species'_gain_of_bader_electrons_with_the_hole": 0.65, "range_of_the_like_atoms'_initial-state_shifts_from_this_one_eV": [-0.03, 0.06], "correction_for_the_hole's_images_already_included_eV": -0.03}}, {"line": "Ni 2p3/2", "atom": "Ni6", "which_is": "surface Ni bonded to 4 Si, and to Zr of the species", "atoms_like_it_with_itself": 1, "bond_lengths_ang": {"Si": [2.22, 2.24, 2.25, 2.36], "species Zr": [3.22]}, "height_over_the_clean_face's_outermost_heavy_atom_ang": 0.0, "binding_energy_eV": {"r²SCAN": 852.98, "RPBE": 852.95, "PBEsol": 852.94}, "shifts": [{"from": "the substrate's own line", "eV": {"r²SCAN": -0.76, "RPBE": -0.73, "PBEsol": -0.73}, "initial-state_part_in_r²SCAN_eV": -0.85, "final-state_part_in_r²SCAN_eV": 0.09}], "in_r²SCAN": {"bader_charge_without_and_with_the_hole_e": [-0.6, -0.2], "correction_for_the_hole's_images_already_included_eV": 0.0}}, {"line": "Si 2p3/2", "atom": "Si7", "which_is": "surface Si bonded to 4 Ni and Si, and to N of the species", "atoms_like_it_with_itself": 2, "bond_lengths_ang": {"Ni": [2.3, 2.36, 2.37, 2.41], "Si": [2.49], "species N": [1.88]}, "height_over_the_clean_face's_outermost_heavy_atom_ang": 0.1, "binding_energy_eV": {"r²SCAN": 99.72, "RPBE": 99.79, "PBEsol": 99.89}, "shifts": [{"from": "the substrate's own line", "eV": {"r²SCAN": 0.15, "RPBE": 0.12, "PBEsol": 0.13}, "initial-state_part_in_r²SCAN_eV": 0.05, "final-state_part_in_r²SCAN_eV": 0.1}], "in_r²SCAN": {"bader_charge_without_and_with_the_hole_e": [0.86, 0.12], "correction_for_the_hole's_images_already_included_eV": 0.0}}, {"line": "Si 2p3/2", "atom": "Si8", "which_is": "surface Si bonded to 4 Ni and Si, and to Zr of the species", "atoms_like_it_with_itself": 1, "bond_lengths_ang": {"Ni": [2.31, 2.39, 2.42, 2.52], "Si": [2.54], "species Zr": [3.05]}, "height_over_the_clean_face's_outermost_heavy_atom_ang": 0.2, "binding_energy_eV": {"r²SCAN": 98.76, "RPBE": 98.92, "PBEsol": 99.07}, "shifts": [{"from": "the substrate's own line", "eV": {"r²SCAN": -0.81, "RPBE": -0.76, "PBEsol": -0.69}, "initial-state_part_in_r²SCAN_eV": -0.69, "final-state_part_in_r²SCAN_eV": -0.12}], "in_r²SCAN": {"bader_charge_without_and_with_the_hole_e": [-0.02, -0.66], "correction_for_the_hole's_images_already_included_eV": 0.0}}], "agreement_of_the_functionals": {"shifts_whose_sign_they_agree_on": 5, "shifts_whose_sign_they_disagree_on": 0, "other_shifts_within_0.1_eV_of_zero_in_one_or_more": 3, "their_mean_span": "0.11 eV, or 28% of the shifts' mean size"}, "clean_face's_top_atoms'_binding_energies_in_r²SCAN_eV": ["Si bonded to 4 Ni and Si, 0.0 Å deep: 98.99", "Ni bonded to 4 Si, 0.0 Å deep: 852.90", "Si bonded to 5 Ni, 0.0 Å deep: 99.49", "Ni bonded to 5 Si, 0.1 Å deep: 852.82", "Ni bonded to 6 Si, 1.4 Å deep: 853.49", "Si bonded to 6 Ni and Si, 1.7 Å deep: 99.35", "Ni bonded to 6 Si, 2.0 Å deep: 853.55"], "structure": {"about": "In Å, with z along the outward normal. The atoms with lines are numbered, and the rest of the species and the slab's nearest atoms follow.", "cell_ang": [[15.057, 0.0, 0.0], [-1.294, 15.001, 0.0], [0.0, 0.0, 23.0]], "atoms": ["Zr1 0.00 0.00 0.00", "N2 -1.87 -1.74 -0.58", "C3 -1.87 0.43 2.58", "N4 -1.35 0.91 1.30", "C5 0.33 -1.88 1.68", "Ni6 0.90 -1.76 -2.54", "Si7 2.04 1.72 -2.38", "Si8 -1.42 1.48 -2.26", "C 0.85 -0.77 2.36", "C 1.99 -0.33 1.67", "C 2.21 -1.19 0.58", "C 1.17 -2.15 0.57", "H -0.53 -2.47 1.98", "H 0.45 -0.32 3.25", "H 2.62 0.48 1.99", "H 3.01 -1.13 -0.14", "H 1.08 -2.97 -0.13", "C -2.09 2.14 1.01", "H -3.15 1.92 0.81", "H -2.05 2.82 1.87", "H -1.71 2.66 0.14", "H -2.97 0.51 2.58", "H -1.52 1.05 3.42", "H -1.63 -0.61 2.77", "C -1.97 -3.07 0.06", "C -3.12 -1.05 -0.24", "H -2.24 -2.96 1.12", "H -2.76 -3.66 -0.42", "H -1.04 -3.63 -0.02", "H -3.99 -1.67 -0.49", "H -3.15 -0.86 0.84", "H -3.20 -0.09 -0.76", "C 0.88 3.14 -0.21", "N 1.57 1.89 -0.57", "C 2.90 2.02 0.11", "H 1.53 4.01 -0.38", "H 0.59 3.12 0.84", "H -0.01 3.29 -0.83", "H 3.47 2.85 -0.34", "H 2.75 2.27 1.16", "H 3.49 1.11 0.01", "Si -1.32 -1.97 -2.32", "Si 0.99 -3.19 -4.23", "Si 1.27 -0.05 -3.95", "Ni -1.46 3.78 -2.53", "Ni 4.32 1.95 -2.56", "Ni 0.26 2.08 -3.89", "Si 3.04 -2.75 -2.63", "Ni 2.43 3.56 -3.83", "Ni -1.00 -0.22 -3.88", "Ni 3.13 -0.42 -2.67", "Si -5.07 -2.07 -2.68", "Ni -4.89 0.13 -2.59", "Ni -3.72 2.45 -2.58", "Si -3.16 0.68 -3.92", "Si 1.88 5.43 -2.56", "Ni -0.26 -4.16 -2.64", "Ni -2.52 -5.52 -2.55", "Ni 0.55 -1.52 -5.73", "Si 4.42 0.56 -4.23", "Si 0.16 4.35 -3.96", "Si -2.86 3.75 -4.20", "Si 1.73 2.02 -5.69", "Ni -0.33 6.20 -2.63", "Si -1.19 1.24 -5.69"]}, "run_times": ["the ground state of a slab in VASP, in PBEsol and then RPBE and then r²SCAN (198 atoms): 2,717 s on 32 vCPUs (Intel Xeon).", "a core hole of a slab in VASP, in PBEsol and then RPBE and then r²SCAN, 8 runs (198 atoms): 1,781 to 3,411 s each on 32 vCPUs (AMD EPYC, Intel Xeon)."]}